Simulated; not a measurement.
{"formula": "FeTiO3", "space_group": "R-3", "property": "the elastic constants, and the bulk, shear and Young's moduli", "method": {"name": "small strains, starting from the crystal as relaxed in revPBE+D3", "program": "our DFT code", "run_in": "revPBE+D3", "as_run": ["Our DFT code strained the relaxed crystal, in revPBE+D3."], "in_general": "The cell is strained slightly along each independent direction, its atoms are relaxed, and the elastic constants are read from the stresses, in the ground state's own method and magnetic order. The moduli are Hill's means for a dense polycrystal at 0 K. They say how a perfect crystal gives at first, and nothing of when it yields or breaks. Our DFT code, VASP or ABINIT gives the forces and stresses, and our own scripts fit the constants to them. Outside our DFT code they also relax the atoms, and they correct VASP's stress for its cutoff.", "caveats": ["The ground state's runs didn't search the filling of the open d or f shell, so a state of lower energy, perhaps with a gap, may have been missed."]}, "notes": ["Our DFT code strained the relaxed crystal, in revPBE+D3."], "caution": "Some of these results are doubtful; see the notes after them.", "structure": {"cell": {"a": 5.061, "c": 13.942}, "sites": [["Fe", "6c", 0, 0, 0.1485], ["Ti", "6c", 0, 0, 0.352], ["O", "18f", 0.0155, 0.3631, 0.9201]], "relaxed_in": "revPBE+D3", "starting_structure": "a measured one from the Crystallography Open Database"}, "values": {"bulk_modulus_in_GPa": null, "shear_modulus_in_GPa": null, "Young's_modulus_in_GPa": null}, "notes_on_the_results": {"notes": ["Stiffness: no reliable result. A strained cell lies 0.8 meV per atom lower than it would if its stress were linear in the strain, so the stresses give no reliable elastic constants. That can happen where a strain lets an open shell's orbitals or spins settle into another state, or where the crystal is near an instability.", "A linear fit to the stresses all the same gives, in GPa, C₁₁ = 305, C₁₂ = 164, C₁₃ = 127, C₃₃ = 233, C₄₄ = 25.1, C₁₄ = −9.8, C₁₅ = 4.8 (atoms relaxed under strains of about 2%, x along a and y in the plane of a and b). Hill's mean of those gives a bulk modulus of 183 GPa and a shear modulus of 45.5 GPa. These numbers may be far off, and don't count as results."]}, "run_times": {"this_calculation": ["Our DFT code, revPBE+D3 relaxation in a fixed cell for the elastic constants, 5 runs (10 atoms, 14×14×14 k-mesh, spin-polarised): from 61 s (4 steps) to 17 min (9 steps) on 16 vCPUs, summing to 36 min.", "Our DFT code, revPBE+D3 single point for the elastic constants (10 atoms, 14×14×14 k-mesh, spin-polarised): 49 s on 16 vCPUs (Intel Xeon).", "Together these used 9.8 vCPU-hours."]}}